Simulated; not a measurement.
{"property": "hyperfine couplings of a paramagnetic defect, as ESR and ENDOR would see them", "host": "monoclinic HfO₂", "formula": "HfO2", "defect": "Lu on a site of Hf", "symbol": "Lu_Hf", "charge": 1, "spin_S": "1", "method": "Every coupling is calculated by DFT, and not measured, in the plane-wave PAW program VASP 6.6.1 (a patched build), with the tensors as in Szász, Hornos, Marsman and Gali (Phys. Rev. B 88, 075202). Each is under its method's name: the screened hybrid HSE06; DD-PBE0, an unscreened hybrid with a share of 1/ε∞ = 0.22 of exact exchange (with ε∞ from r²SCAN in our DFT code); the meta-GGA r²SCAN; or the GGA PBEsol. With less exact exchange a trapped carrier tends to spread further. The cell has 144 sites, on r²SCAN's lattice from our DFT code, with the Γ point alone, a cutoff of 400 eV and the PAW files Hf_sv, Lu and O. The starting structure and the spin came from an earlier search over sites, shapes and spins, in r²SCAN and HSE06 in our DFT code. HSE06 relaxed it at that spin, aiming at forces under 0.05 eV/Å. Each method was then made self-consistent at that one structure and spin, from HSE06's orbitals. The contact term includes VASP's perturbative term for the core's polarisation at O, which VASP finds with a GGA's potential in every method. It leaves out the frozen core's polarisation at Hf and Lu. No quadrupole coupling is given for Lu and Hf, as the field gradient there depends too much on the PAW file or on spin–orbit coupling. No zero-field splitting is given, since this method can't give one for spins on heavier atoms or on separate anions. The calculation is scalar-relativistic, with no spin–orbit coupling, and so has no g shift and no orbital term. It has no vibrations either. Nuclear spins, moments and abundances are from EasySpin's table, after Stone (IAEA INDC(NDS)-0658 and 0650).", "lab_check": "For nuclei other than transition-metal guests' own, the method passed its check against 73 measured couplings of 45 centres: HSE06's median error in a coupling's size was 7%, with 65 within 30%. DD-PBE0's was 7%, r²SCAN's 10% and PBEsol's 19%. HSE06's median error in 16 measured quadrupole couplings' sizes was 8%, and 58 of 71 centres had the point group of their source's model. Signs weren't checked, and many of the measured values were read from abstracts or from others' tables. Another 8 measured centres have no finished calculation.", "known_error": "In tests in HSE06 on a few centres, the largest coupling of the atom with the most spin changed by up to 7% in a cell twice as large (5 centres, in SiC, AlN, Si₃N₄ and HfO₂), by up to 3% with a higher cutoff and finer grids (9 centres), and by under 1% when relaxed further (10). In the first two of those tests, weaker couplings changed by up to 11% and 6%. All of those were at the Γ point. For five more centres in smaller cells of InGaZnO₄, In₂O₃ and ZnO, three of them at a mean-value point, the higher cutoff and finer grids changed none by over 4%. In narrower gaps the spin reaches further, and the errors are larger: for Se⁺ in Si, in PBEsol, 512 sites on a mesh changed the nearest Si's coupling by about 20%, and a weaker one by over a factor of two. Each PAW file was tested on a few small radicals or free ions, against all-electron X2C in PySCF in the same functional, with the coupling's operator by our own code. Each isotope below has VASP's error in a for the worst test with s-like spin, and for the worst with pure p or d spin, whose a comes from polarisation alone, where there was such a test. Those errors are percentages of the all-electron HSE06 value, and a positive one lies on the side away from zero. With p or d spin, much of r²SCAN's and PBEsol's difference from HSE06 in a is this error in the core's treatment, so b and the atoms' spins compare the functionals more fairly. The field gradients weren't tested in that way. Quadrupole couplings of B, Zn, Ga, Ge and In may be somewhat off. Searching 61 defects again, with three times the random moves, found a lower state at 7 of their 183 stable charges (4%).", "definitions": "Couplings are for H = S·A·I, with the state's whole spin S, and include the sign of the isotope's magnetic moment. The isotropic part a is the contact term. The axial part b is half of the dipolar principal value of largest size, so an axial tensor has a + 2b along its axis and a − b across it. At g = 2, 28.0 MHz splits a line by 1 mT. Vzz is the electric field gradient's principal value of largest size, and η is |Vxx − Vyy|/|Vzz|. In the methods other than HSE06, b and Vzz are from the principal values whose axes lie nearest to HSE06's. An atom's spin is the net spin, in electrons, of all the space that is nearer to it than to any other atom, so a vacancy's is shared among its neighbours. The parts by angular momentum are those within its PAW sphere, which misses much of a diffuse orbital and can take in some of a neighbour's. Places are in Å from the defect's middle. They and the axes are in the Cartesian frame of the primitive cell below. A small v is a vacancy.", "notes": ["The search met a lower state, at this charge or another, in which the host had rearranged further or another defect had formed. That state wasn't taken as a start."], "structure_in_HSE06": {"in_words": "One Lu lies on a 7-fold site of Hf, with 7 O at 2.15 to 2.35 Å.", "atoms_as_element_x_y_z_spin": ["Lu 0.00 0.00 0.00 0.00", "O 1.92 0.93 0.31 0.03", "O -0.66 1.44 -1.47 0.00", "O -1.08 1.48 1.25 0.01", "O 1.27 -1.75 -0.60 0.80", "O -1.51 -1.29 1.08 0.01", "O -1.06 -1.19 -1.66 0.00", "O 0.89 -0.80 2.03 0.81"]}, "spin_on_all_atoms_by_element": {"HSE06": {"Hf": -0.07, "Lu": 0.0, "O": 2.07}, "DD-PBE0": {"Hf": -0.07, "Lu": 0.0, "O": 2.07}, "r²SCAN": {"Hf": -0.08, "Lu": 0.02, "O": 2.06}, "PBEsol": {"Hf": -0.07, "Lu": 0.03, "O": 2.04}}, "isotopes": {"¹⁷⁵Lu": {"I": "7/2", "γ/2π_MHz/T": 4.862, "Q_barn": 3.49, "natural_abundance_percent": 97.41, "tests_on_radicals": {"with pure d spin": "none", "with s-like spin": {"all_electron_a_in_HSE06_MHz": 5765, "VASP's_error_percent": {"HSE06": 9, "r²SCAN": 11, "PBEsol": 10}}, "VASP's_error_in_b_in_HSE06_percent": 13}}, "¹⁷O": {"I": "5/2", "γ/2π_MHz/T": -5.774, "Q_barn": -0.0256, "natural_abundance_percent": 0.038, "tests_on_radicals": {"with s-like spin": {"all_electron_a_in_HSE06_MHz": -275, "VASP's_error_percent": {"HSE06": 3, "r²SCAN": 15, "PBEsol": 6}}, "with pure p spin": {"all_electron_a_in_HSE06_MHz": -58.8, "VASP's_error_percent": {"HSE06": 5, "r²SCAN": 69, "PBEsol": 19}}, "VASP's_error_in_b_in_HSE06_percent": 2}}, "¹⁷⁷Hf": {"I": "7/2", "γ/2π_MHz/T": 1.728, "Q_barn": 3.37, "natural_abundance_percent": 18.6, "tests_on_radicals": {"with pure d spin": "none", "with s-like spin": {"all_electron_a_in_HSE06_MHz": 511, "VASP's_error_percent": {"HSE06": 10, "r²SCAN": 10, "PBEsol": 12}}, "VASP's_error_in_b_in_HSE06_percent": -7}}}, "about_the_shells": "No symmetry was imposed on the runs. The approximate point group has those of the crystal's operations that keep the nearby atoms within 0.07 Å (0.2 Å in a flexible network, if its bonds match), and the main spins and their couplings within 15%, in HSE06 or on a mesh if one was run. Spins and tensors are averaged over it, since the supercell and its k-point often have less symmetry than the defect. Where they split like nuclei by more than that, the group found is too low. A shell is the nuclei of one element that lie about as far from the defect's middle and whose principal values match within about 5% of the largest, by symmetry or by chance. Its values are their mean, and its place, neighbours and axis are those of one of them. Only the defect's own atoms, those with the most spin and the most strongly coupled are given, and none that lies nearly as close to the defect's image in the next cell. The values are for one frozen structure, whose spin can be gathered on fewer atoms than ESR finds. A real centre that hops or tunnels between like distortions shows their average, and one on another of the host's sites may differ.", "approximate_point_group": "C1", "shells": [{"nucleus": "¹⁷⁵Lu", "count": 1, "role": "the defect's own", "place_Å": "0.00 0.00 0.00", "from_the_nearest_atom_with_the_most_spin_Å": 2.35, "neighbours": "7 O at 2.15 to 2.35 Å", "spin_on_each_atom": {"HSE06": -0.002, "DD-PBE0": -0.001, "r²SCAN": 0.02, "PBEsol": 0.032}, "spin_in_its_sphere_in_HSE06": {"s": -0.002, "p": -0.001, "d": -0.01, "f": 0.009}, "isotropic_a_MHz": {"HSE06": -19.6, "DD-PBE0": -19.2, "r²SCAN": -9.93, "PBEsol": -15.1}, "axial_b_MHz": {"HSE06": 2.37, "DD-PBE0": 2.49, "r²SCAN": 5.07, "PBEsol": 4.45}, "principal_values_in_HSE06_MHz": [-22.9, -21.0, -14.9], "axis_of_b_in_HSE06": "-0.59 0.50 0.63"}, {"nucleus": "¹⁷O", "count": 1, "role": "the one with the most spin in HSE06", "place_Å": "0.89 -0.80 2.03", "neighbours": "2 Hf at 2.14 to 2.17 Å and 1 Lu at 2.35 Å", "spin_on_each_atom": {"HSE06": 0.812, "DD-PBE0": 0.792, "r²SCAN": 0.679, "PBEsol": 0.52}, "spin_in_its_sphere_in_HSE06": {"s": 0.011, "p": 0.647}, "isotropic_a_MHz": {"HSE06": -22.1, "DD-PBE0": -20.6, "r²SCAN": -40.3, "PBEsol": -9.94}, "core's_part_of_a_in_HSE06_MHz": 50.9, "axial_b_MHz": {"HSE06": -60.2, "DD-PBE0": -58.9, "r²SCAN": -51.3, "PBEsol": -36.9}, "principal_values_in_HSE06_MHz": [-142, 38.3, 38.0], "axis_of_b_in_HSE06": "-0.49 0.74 0.46", "quadrupole_coupling_eQVzz/h_MHz": {"HSE06": -14.5, "DD-PBE0": -14.2, "r²SCAN": -12.0, "PBEsol": -8.3}, "η_in_HSE06": 0.27}, {"nucleus": "¹⁷O", "count": 1, "place_Å": "1.27 -1.75 -0.60", "from_the_nearest_atom_with_the_most_spin_Å": 2.82, "neighbours": "2 Hf at 2.10 to 2.27 Å and 1 Lu at 2.25 Å", "spin_on_each_atom": {"HSE06": 0.8, "DD-PBE0": 0.779, "r²SCAN": 0.657, "PBEsol": 0.507}, "spin_in_its_sphere_in_HSE06": {"s": 0.012, "p": 0.644}, "isotropic_a_MHz": {"HSE06": -24.9, "DD-PBE0": -23.2, "r²SCAN": -41.0, "PBEsol": -11.7}, "core's_part_of_a_in_HSE06_MHz": 50.9, "axial_b_MHz": {"HSE06": -57.8, "DD-PBE0": -56.3, "r²SCAN": -45.8, "PBEsol": -27.1}, "principal_values_in_HSE06_MHz": [-141, 35.5, 30.4], "axis_of_b_in_HSE06": "0.42 0.82 -0.39", "quadrupole_coupling_eQVzz/h_MHz": {"HSE06": -13.7, "DD-PBE0": -13.3, "r²SCAN": -10.4, "PBEsol": -5.53}, "η_in_HSE06": 0.02}, {"nucleus": "¹⁷O", "count": 1, "place_Å": "1.76 -4.14 0.28", "from_the_nearest_atom_with_the_most_spin_Å": 3.86, "neighbours": "3 Hf at 2.05 to 2.17 Å", "spin_on_each_atom": {"HSE06": 0.127, "DD-PBE0": 0.136, "r²SCAN": 0.157, "PBEsol": 0.151}, "spin_in_its_sphere_in_HSE06": {"s": 0.003, "p": 0.113}, "isotropic_a_MHz": {"HSE06": -9.36, "DD-PBE0": -8.97, "r²SCAN": -12.4, "PBEsol": -4.75}, "core's_part_of_a_in_HSE06_MHz": 9.13, "axial_b_MHz": {"HSE06": -10.8, "DD-PBE0": -11.4, "r²SCAN": -12.8, "PBEsol": -11.6}, "principal_values_in_HSE06_MHz": [-30.9, 1.58, 1.21], "axis_of_b_in_HSE06": "-0.43 0.90 -0.02", "quadrupole_coupling_eQVzz/h_MHz": {"HSE06": -2.16, "DD-PBE0": -2.3, "r²SCAN": -2.51, "PBEsol": -2.16}, "η_in_HSE06": 0.5}, {"nucleus": "¹⁷O", "count": 1, "place_Å": "1.32 1.73 2.89", "from_the_nearest_atom_with_the_most_spin_Å": 2.72, "neighbours": "3 Hf at 2.04 to 2.17 Å", "spin_on_each_atom": {"HSE06": 0.073, "DD-PBE0": 0.078, "r²SCAN": 0.096, "PBEsol": 0.099}, "spin_in_its_sphere_in_HSE06": {"s": 0.002, "p": 0.066}, "isotropic_a_MHz": {"HSE06": -6.1, "DD-PBE0": -5.92, "r²SCAN": -8.45, "PBEsol": -3.85}, "core's_part_of_a_in_HSE06_MHz": 5.34, "axial_b_MHz": {"HSE06": -6.13, "DD-PBE0": -6.5, "r²SCAN": -7.37, "PBEsol": -6.77}, "principal_values_in_HSE06_MHz": [-18.4, 0.35, -0.28], "axis_of_b_in_HSE06": "0.43 0.90 0.02", "quadrupole_coupling_eQVzz/h_MHz": {"HSE06": -1.38, "DD-PBE0": -1.43, "r²SCAN": -1.5, "PBEsol": -1.3}, "η_in_HSE06": 0.56}, {"nucleus": "¹⁷O", "count": 1, "place_Å": "1.35 -3.29 2.86", "from_the_nearest_atom_with_the_most_spin_Å": 2.66, "neighbours": "3 Hf at 2.05 to 2.15 Å", "spin_on_each_atom": {"HSE06": 0.065, "DD-PBE0": 0.07, "r²SCAN": 0.076, "PBEsol": 0.069}, "spin_in_its_sphere_in_HSE06": {"s": 0.002, "p": 0.059}, "isotropic_a_MHz": {"HSE06": -5.26, "DD-PBE0": -5.13, "r²SCAN": -6.32, "PBEsol": -2.59}, "core's_part_of_a_in_HSE06_MHz": 4.76, "axial_b_MHz": {"HSE06": -5.57, "DD-PBE0": -5.9, "r²SCAN": -5.98, "PBEsol": -4.88}, "principal_values_in_HSE06_MHz": [-16.4, 0.5, 0.12], "axis_of_b_in_HSE06": "0.17 0.84 -0.52", "quadrupole_coupling_eQVzz/h_MHz": {"HSE06": -1.0, "DD-PBE0": -1.06, "r²SCAN": -1.0, "PBEsol": -0.64}, "η_in_HSE06": 0.91}, {"nucleus": "¹⁷⁷Hf", "count": 1, "place_Å": "3.11 -2.77 -0.43", "from_the_nearest_atom_with_the_most_spin_Å": 3.84, "neighbours": "7 O at 2.05 to 2.19 Å", "spin_on_each_atom": {"HSE06": -0.018, "DD-PBE0": -0.018, "r²SCAN": -0.018, "PBEsol": -0.012}, "spin_in_its_sphere_in_HSE06": {"s": -0.001, "p": -0.001, "d": -0.019}, "isotropic_a_MHz": {"HSE06": -10.2, "DD-PBE0": -9.98, "r²SCAN": -10.1, "PBEsol": -7.81}, "axial_b_MHz": {"HSE06": 0.37, "DD-PBE0": 0.36, "r²SCAN": 0.31, "PBEsol": 0.24}, "principal_values_in_HSE06_MHz": [-10.9, -10.2, -9.47]}, {"nucleus": "¹⁷⁷Hf", "count": 1, "place_Å": "2.67 0.37 2.19", "from_the_nearest_atom_with_the_most_spin_Å": 2.14, "neighbours": "7 O at 2.04 to 2.23 Å", "spin_on_each_atom": {"HSE06": -0.014, "DD-PBE0": -0.014, "r²SCAN": -0.015, "PBEsol": -0.01}, "spin_in_its_sphere_in_HSE06": {"s": -0.001, "p": -0.001, "d": -0.015}, "isotropic_a_MHz": {"HSE06": -9.61, "DD-PBE0": -9.42, "r²SCAN": -10.0, "PBEsol": -8.35}, "axial_b_MHz": {"HSE06": -0.4, "DD-PBE0": -0.38, "r²SCAN": -0.35, "PBEsol": -0.34}, "principal_values_in_HSE06_MHz": [-10.4, -9.5, -8.92], "axis_of_b_in_HSE06": "0.85 0.52 -0.13"}], "agreement_between_methods": {"about": "Each is against HSE06. The overlap is 1 − Σ|s − s′|/Σ(|s| + |s′|) over all atoms, and is 1 where their spins are the same. The counts and the mean are over the shells above that have a principal value of 5 MHz or more in HSE06, and the mean is of the changes' sizes, in the principal value whose axis lies nearest to that of HSE06's largest. DD-PBE0 has nearly HSE06's share of exact exchange in this host, so their agreement is little test.", "DD-PBE0": {"overlap_of_the_atoms'_spins": 0.98, "shells_with_the_same_sign_of_a": "8 of 8", "same_strongest_shell": true, "mean_change_in_the_largest_principal_value_percent": 3}, "r²SCAN": {"overlap_of_the_atoms'_spins": 0.86, "shells_with_the_same_sign_of_a": "8 of 8", "same_strongest_shell": true, "mean_change_in_the_largest_principal_value_percent": 13}, "PBEsol": {"overlap_of_the_atoms'_spins": 0.72, "shells_with_the_same_sign_of_a": "8 of 8", "same_strongest_shell": true, "mean_change_in_the_largest_principal_value_percent": 24}}, "host_crystal": {"space_group": "P2_1/c", "primitive_cell_Å": ["5.1136 0.0000 -0.0068", "0.0000 5.1816 0.0000", "-0.8647 0.0000 5.2237"], "supercell_matrix": [[-1, 2, -1], [1, 2, 1], [2, -1, -1]], "nearest_image_Å": 12.4}, "run_times": ["a rough start in PBEsol or PBEsol+U, an HSE06 relaxation, and the couplings in HSE06 and then in the three other methods, in VASP (144 atoms): 17,752 s on 16 vCPUs (AMD EPYC)."]}